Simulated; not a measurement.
{"formula": "Cu5GeP", "space_group": "P4/mmm", "property": "optical response and colour of a metal", "method": {"name": "r²SCAN", "program": "dft", "known_error": "In our tests on 21 metals, its reflectance near 633 nm missed the measured one by 4 percentage points in the median, but by 19 to 28 in copper, TiN and AuAl₂, and in an earlier test by 38 in VN."}, "notes": ["The spectrum is that of independent particles, without local fields or spin–orbit coupling. The free electrons' damping isn't calculated, but taken as 0.1 eV. The transitions between bands are smeared by 0.1 eV, and their lifetimes, which would smooth peaks and dips, are left out.", "A reflectance is a flat surface's at normal incidence, and the colour is that of its mirror reflection in daylight. They and ε are means over polarisations. The film is free-standing and has that mean ε, and the sunlight is AM1.5G. The sphere is far smaller than the wavelength, and a value for a range is a mean over photon energy. The dip is the lowest clear local minimum from 390 to 750 nm, and its place is only rough.", "r²SCAN puts the filled d bands of Cu too high, so any transitions from them begin too low, in a true metal by some tenths of an eV.", "The lowest plasmon is taken as the first energy at which ε₁ rises through zero with an ε₂ under 2, or under 5 if that zero is sharp. The strongest peak of energy loss can lie far higher. Over 8 eV ε₁ often grazes zero, so the plasmon can be many eV wide, and another zero could have counted. Its energy hasn't been tested against measurement."], "values": {"unscreened_plasma_energy_of_free_electrons_eV": 6.06, "least_unscreened_plasma_energy_over_polarisations_eV": 5.59, "polarisation_of_plasmon_and_onset": "across c", "lowest_plasmon_eV": 16.59, "interband_onset_eV": null, "reflectance_percent": {"450 nm": 43, "550 nm": 33, "633 nm": 40, "650 nm": 42}, "permittivity_at_633_nm": {"ε1": -0.78, "ε2": 8.8}, "dip_in_reflectance": {"wavelength_nm": 540, "reflectance_percent": 33}, "interband_ε2": {"0.5 eV": 43, "0.75 eV": 31, "1 eV": 16, "1.25 eV": 13, "1.5 eV": 9.4, "2 eV": 8.2, "3 eV": 15, "5 eV": 7.7}, "plasmonic_quality_−ε1/ε2_at_633_nm": 0.09, "colour_CIELAB": {"L*": 66, "a*": 9, "b*": -9, "C*": 12}, "sunlight_absorbed_by_an_opaque_piece_percent": 41, "daylight_through_a_10_nm_film_percent": 45, "width_of_hyperbolic_range_eV": 0.0, "absorption_of_a_small_sphere_in_water_um2_per_um3": {"400 to 700 nm": 16, "700 to 1350 nm": 8.8}, "mean_interband_ε2_from_800_to_2500_nm": 21}, "structure": {"cell": {"a": 3.868, "c": 6.021}, "sites": [["Cu", "1a", 0, 0, 0], ["Cu", "4i", 0, 0.5, 0.2812], ["Ge", "1c", 0.5, 0.5, 0], ["P", "1b", 0, 0, 0.5]], "relaxed_in": "r²SCAN", "starting_structure": "a calculated one from the Alexandria database"}, "ground_state": {"method": "r²SCAN", "program": "dft", "energy_above_hull_meV_per_atom": 34, "magnetic_order": "none"}, "notes_on_the_results": {"notes": ["The free electrons' plasma energy is 6.06 eV (6.3 across c and 5.6 along c). The plasmon is given for light polarised across c, where the crystal conducts best. That polarisation's ε₁ first rises through zero at 1.93 eV, but with an ε₂ of 6.7 that is too damped to count as a plasmon. The lowest zero that is sharp, or has little loss, is the plasmon at 16.59 eV.", "Up to 8 eV, the mean ε₂ of the transitions between bands has a local peak of 19 at 3.4 eV. For light polarised across c, the ε₂ of the transitions between bands is already over 1 at 0.3 eV, the lowest energy that is looked at, so no onset is given. A clear window, in which it stays under 1 just above the plasmon, is looked for only where the plasmon lies under 5 eV.", "At 633 nm, by axis, ε is 0.47 + 6.8i across c and −3.3 + 13i along c. Depending on the polarisation, it reflects 34% across c and 52% along c, a contrast of 18 points.", "Between 0.5 and 5 eV, a small sphere of it in water absorbs with its most prominent peak at 1.78 eV, where its cross-section for each volume is 23 μm² per μm³ and ε is −2.6 + 6.6i for the polarisation that absorbs most. By 5 eV that cross-section has risen further, to 66. The sphere's plasmon needs ε₁ near −3.5 and a small ε₂.", "From 1.93 eV to 2.20 eV, ε₁ is negative for one polarisation and positive for another, and that is the widest of several such stretches. But to count as hyperbolic it has to be larger in size than ε₂ in both, and no such range is 0.05 eV wide. Within that stretch it comes nearest at 2.03 eV, where ε is 1.4 + 6.8i across c and −2.5 + 12i along c."]}, "run_times": {"this_property": ["r²SCAN single point with independent-particle optics (7 atoms, 640 k-points, 320-point k-mesh for the optics, 88 bands, k·p interpolation between the k-points): 52 s on 4 vCPUs (AMD EPYC)."]}}